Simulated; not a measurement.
{"formula": "K3ZnCl5", "space_group": "I4/mcm", "property": "orbital make-up of the electronic states", "method": {"name": "r²SCAN+rVV10, with Löwdin's projections of the states", "program": "our DFT code", "known_error": "In our tests on 61 crystals, our DFT code and VASP agreed within 0.05 eV on a centre and 1 point on a share nine times in ten, but another choice of orbitals often changes a share by 10 to 60% of itself, and typically moves a centre by 0.1 eV, or by 0.3 for an early metal's d and 0.7 for a metal's p."}, "notes": ["Our DFT code projects the states on free atoms' orbitals, made orthogonal by Löwdin's method, and our own script averages over energy, so counts and shares are approximate.", "A shell's centre is the mean energy of the middle 80% of its filled states, over all its element's atoms, and its marks are the means around their 10% and 90% points. Its count includes its share of the bonds, so a formally empty shell has one too.", "In our tests against measurement (in arXiv:1505.05245 and arXiv:2007.11150), r²SCAN put the d states of Zn and Cd 1.6 to 3.2 eV too high.", "Energies are from the valence-band top, and states are counted down to −17 eV. A shell may have gaps between its marks, so its centre is a mean and needn't be a level. Weight in a distant band can pull a mark far out, and the centre too.", "The shares of the highest filled and the lowest empty state are means over any states that are degenerate with them. Those within 0.3 eV can differ, since a flatter band nearby can outweigh that state.", "The remaining notes are on the crystal's structure and ground state.", "The gap of a halide in r²SCAN+rVV10 is typically 25 to 35% too narrow, by our tests."], "caution": "Some of these results are doubtful; see the notes after them.", "structure": {"cell": {"a": 8.308, "c": 13.858}, "sites": [["K", "4a", 0, 0, 0.25], ["K", "8h", 0.1583, 0.6583, 0], ["Zn", "4b", 0, 0.5, 0.25], ["Cl", "4c", 0, 0, 0], ["Cl", "16l", 0.1507, 0.6507, 0.3501]], "relaxed_in": "r²SCAN+rVV10", "starting_structure": "a calculated one from the Alexandria database"}, "values": {"filled_shells": {"K 3p": {"electrons_per_atom": 6.0, "centre_eV": -11.68, "lower_mark_eV": -11.9, "upper_mark_eV": -11.5}, "Zn 3d": {"electrons_per_atom": 10.0, "centre_eV": -5.39, "lower_mark_eV": -5.5, "upper_mark_eV": -4.0}, "Cl 3p": {"electrons_per_atom": 5.7, "centre_eV": -1.5, "lower_mark_eV": -3.4, "upper_mark_eV": -0.2}}, "shares_within_0.3_eV_of_the_valence_band_top_percent": {"Cl 3p": 98, "the rest": 2}, "shares_within_0.3_eV_of_the_conduction_band_bottom_percent": {"Cl 3p": 10, "the rest": 90}, "shares_of_the_highest_filled_state_percent": {"Cl 3p": 99, "the rest": 1}, "shares_of_the_lowest_empty_state_percent": {"Cl 3p": 7, "the rest": 93}}, "ground_state": {"method": "r²SCAN+rVV10", "program": "our DFT code", "energy_above_hull_meV_per_atom": 0, "magnetic_order": "none"}, "notes_on_the_results": {"notes": ["The highest energy at which K 3p holds most of the states is −11.22 eV, and the next band begins 5.70 eV above that.", "The rest of the states lies in shells that aren't named, such as most elements' outer s, or in no orbital, as between the atoms. At the conduction-band bottom it is so large that the named shells are a poor description. Most metals' empty p shells aren't projected on, so their neighbours' counts and shares take in part of that weight."]}, "run_times": {"this_property": ["Our DFT code, r²SCAN+rVV10 single point with density of states (18 atoms, 4×4×4 k-mesh, 8×8×8 k-mesh for the density of states): 23 s on 16 vCPUs (AMD EPYC)."]}}